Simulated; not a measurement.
{"formula": "Ca3Cu2Ga2", "space_group": "Pbcm", "property": "orbital make-up of the electronic states", "method": {"name": "r²SCAN, with Löwdin's projections of the states", "program": "our DFT code", "known_error": "In our tests on 61 crystals, our DFT code and VASP agreed within 0.05 eV on a centre and 1 point on a share nine times in ten, but another choice of orbitals often changes a share by 10 to 60% of itself, and typically moves a centre by 0.1 eV, or by 0.3 for an early metal's d and 0.7 for a metal's p."}, "notes": ["Our DFT code projects the states on free atoms' orbitals, made orthogonal by Löwdin's method, and our own script averages over energy, so counts and shares are approximate.", "A shell's centre is the mean energy of the middle 80% of its filled states, over all its element's atoms, and its marks are the means around their 10% and 90% points. Its count includes its share of the bonds, so a formally empty shell has one too.", "Energies are from the Fermi level, and states are counted down to −12 eV, or −17 for Ga 4s and Ga 4p. A shell may have gaps between its marks, so its centre is a mean and needn't be a level. Weight in a distant band can pull a mark far out, and the centre too.", "Densities of states are of both spins, and are converged to about 5%, except beside narrow peaks and in dips. Those at the Fermi level are averaged over about 0.1 eV, so beside a steep edge they take in its tail.", "The rest of the states lies in shells that aren't named, such as most elements' outer s, or in no orbital, as between the atoms. Most metals' empty p shells aren't projected on, so their neighbours' counts and shares take in part of that weight.", "The empty d shell of Ca is projected on for the shares, and not for the counts.", "The d shell of Ca is wide enough to take in part of the neighbours' states, so its weight at the Fermi level can be too high."], "structure": {"cell": {"a": 5.677, "b": 8.165, "c": 13.269}, "sites": [["Ca", "4d", 0.1548, 0.2383, 0.25], ["Ca", "8e", 0.3646, 0.6144, 0.6025], ["Cu", "8e", 0.1153, 0.5275, 0.0861], ["Ga", "4c", 0.13, 0.25, 0], ["Ga", "4d", 0.3242, 0.5853, 0.25]], "relaxed_in": "r²SCAN", "starting_structure": "a calculated one from the Alexandria database"}, "values": {"filled_shells": {"Cu 3d": {"electrons_per_atom": 9.8, "centre_eV": -3.27, "lower_mark_eV": -3.8, "upper_mark_eV": -2.8}, "Ga 4s": {"electrons_per_atom": 1.6, "centre_eV": -6.24, "lower_mark_eV": -7.7, "upper_mark_eV": -2.2}, "Ga 4p": {"electrons_per_atom": 3.3, "centre_eV": -1.83, "lower_mark_eV": -4.1, "upper_mark_eV": -0.3}}, "states_at_the_fermi_level_per_eV_per_atom": 0.47, "mean_states_per_eV_per_atom_in_ranges_from_the_fermi_level": {"−1.5 to 0 eV": 0.48, "−0.3 to 0 eV": 0.45, "0 to 0.3 eV": 0.58, "0 to 1.5 eV": 0.59}, "shares_at_the_fermi_level_percent": {"Ga 4p": 43, "Ca 3d": 35, "Cu 3d": 7, "Ga 4s": 2, "the rest": 12}, "states_at_the_fermi_level_per_eV_per_atom_of_its_element": {"Ca 3d": 0.39, "Cu 3d": 0.12, "Ga 4s": 0.025, "Ga 4p": 0.71}}, "ground_state": {"method": "r²SCAN", "program": "our DFT code", "energy_above_hull_meV_per_atom": 1, "magnetic_order": "none"}, "notes_on_the_results": {"notes": ["Within 1.5 eV of the Fermi level the density of states, per eV and atom and averaged over about 0.1 eV, is highest (0.78) at +1.45 eV. Within 1.5 eV of the Fermi level it is lowest (0.38) at −1.25 eV."]}, "run_times": {"this_property": ["Our DFT code, r²SCAN single point with density of states, 2 runs (28 atoms, 90 k-points, 480-point k-mesh for the density of states): 3.9 to 4.1 min each on 16 vCPUs (Intel Xeon).", "Of these, the runs added for the analysis of the shells (methods run: r²SCAN) used 62 vCPU-minutes.", "Of these, the runs added for the analysis of the Fermi level (methods run: r²SCAN) used 66 vCPU-minutes.", "A calculation may also rest on runs that weren't added for it."]}}